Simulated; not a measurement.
{"formula": "Ba2Nd2Fe4O11", "space_group": "Cmmm", "property": "magnetic ordering temperature, exchange couplings and magnons", "method": {"name": "r²SCAN linear response, with a classical Monte Carlo", "program": "Our DFT code and UppASD 6.0.2", "known_error": "On insulators it came within a fifth of the measured ordering temperature for 10 of 16 in our first test, but within a quarter for only 3 of 11 in a second, where it gave 0.5 to 5 times the measured one."}, "notes": ["The spins are turned slightly, with all the electrons free to relax, and the energy is mapped on E = −Σ J e·e over pairs of unit vectors, so a positive J favours parallel spins.", "The magnons are from linear spin-wave theory without anisotropy.", "The response is on a k-mesh of 48 points, with 392 empty bands and a smearing of 0.05 eV.", "The response leaves out the U with which the crystal was relaxed.", "The Curie–Weiss temperature is much rougher than an ordering temperature, and can have the wrong sign where couplings compete.", "A coupling's neighbours are the number of such pairs that an atom of its first site has, on average.", "With the same couplings, quantum spins S would have mean-field and Curie–Weiss temperatures (S + 1)/S times as large as these classical ones.", "For Cr, Mn, Fe and Ni, r²SCAN's couplings are about 1.1 to 1.7 times too strong (judging by Alaei et al., arXiv:2504.15764). Classical spins order too low, which partly hides that in the temperature.", "An element's sites are numbered as they come in the structure.", "The remaining notes are on the crystal's structure and ground state.", "Nd is calculated as trivalent, with its 4f electrons held in the core, so their moment and levels are left out. Its PAW file is pslibrary's, regenerated with an added f projector that was set by agreement with VASP.", "In our tests on oxides, the gap in r²SCAN with a U missed measured ones by 0.5 eV on average, and was about as often too wide as too narrow.", "r²SCAN+U can choose the wrong magnetic order, or give one to a crystal that really has none."], "values": {"neel_temperature_without_4f_moments_K": 748, "mean_field_temperature_without_4f_moments_K": 1080, "curie_weiss_temperature_without_4f_moments_K": -1050, "model_keeps_the_order": true, "magnon_bandwidth_meV": 129, "fastest_magnon_speed_km_per_s": 44, "mean_spins_with_what_they_induce_μB": {"Fe1": 4.63, "Fe2": 4.61}, "chief_couplings": [{"pair": "Fe2–Fe2", "distance_Å": 3.86, "neighbours": 1, "spins": "opposed", "J_meV": -50.6}, {"pair": "Fe2–Fe2", "distance_Å": 3.91, "neighbours": 2, "spins": "opposed", "J_meV": -43.8}, {"pair": "Fe1–Fe1", "distance_Å": 3.9, "neighbours": 2, "spins": "opposed", "J_meV": -52.8}, {"pair": "Fe1–Fe1", "distance_Å": 3.9, "neighbours": 1, "spins": "opposed", "J_meV": -3.7}, {"pair": "Fe1–Fe2", "distance_Å": 3.91, "neighbours": 1, "spins": "opposed", "J_meV": -67.6}, {"pair": "Fe1–Fe2", "distance_Å": 3.99, "neighbours": 2, "spins": "opposed", "J_meV": -41.3}, {"pair": "Fe1–Fe2", "distance_Å": 5.53, "neighbours": 2, "spins": "parallel", "J_meV": -1.4}, {"pair": "Fe1–Fe2", "distance_Å": 7.78, "neighbours": 1, "spins": "parallel", "J_meV": 4.3}]}, "structure": {"cell": {"a": 7.988, "b": 15.589, "c": 3.906}, "sites": [["Ba", "4e", 0.25, 0.25, 0], ["Nd", "4g", 0.27, 0, 0], ["Fe", "4j", 0, 0.125, 0.5], ["Fe", "4j", 0, 0.3761, 0.5], ["O", "2c", 0.5, 0, 0.5], ["O", "4i", 0, 0.0922, 0], ["O", "4i", 0, 0.3817, 0], ["O", "4j", 0, 0.2473, 0.5], ["O", "8q", 0.2411, 0.1055, 0.5]], "relaxed_in": "r²SCAN+U (U = 2.5 eV on Fe)", "starting_structure": "a calculated one from the Materials Project"}, "ground_state": {"method": "r²SCAN+U", "program": "our DFT code", "energy_above_hull_meV_per_atom": 2, "magnetic_order_without_4f_moments": "antiferromagnetic"}, "notes_on_the_results": {"notes": ["In this calculation it is an insulator. The 4f spins of Nd are left out, since those electrons are held in the core. So these results are for the other spins alone. In the real crystal the 4f spins couple to those, which can change the order, its temperature and its magnons, most where the other spins' own couplings are weak.", "All of one atom's couplings add up to: Fe1 +261, Fe2 +294 meV. In such a sum each counts as positive where it favours this order. The model fades them out between 7 and 14 Å, and each sum is of the faded ones, though the chief couplings are given whole. In the model, parallel spins lie 275 meV per spin above this order, with the structure held.", "In the model this order is stable against every small turn, so no spiral, canting or other order lies lower."]}, "run_times": {"this_property": ["Our DFT code, r²SCAN single point (38 atoms, 32 k-points, spin-polarised, light settings): 13 s on 16 vCPUs (AMD EPYC).", "Our DFT code, r²SCAN single point with exchange couplings (38 atoms, 48 k-points, spin-polarised): 13 min on 16 vCPUs (AMD EPYC).", "UppASD, classical Heisenberg Monte Carlo temperature scan with the model's ground state and spin waves (8 spins and 712 couplings per cell, supercells of some thousands of spins): 31 s on 16 vCPUs (AMD EPYC).", "Together these used 3.7 vCPU-hours."]}}